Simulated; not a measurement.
{"step": "AlH(CH3)Cl* → AlHCl* + CH3*", "face": "γ-TiAl(110)", "about": "Part of a network of reactions for the thermal atomic layer deposition of TiAl on itself. The slab was cut from the crystal at rev-vdW-DF2's lattice (a = 2.808, c = 4.064 Å), and is 8.4 Å thick, with its lowest 57% of atoms held and Al outermost. Its indices are those of the usual four-atom cell, whose a is √2 times that one. In rev-vdW-DF2 it had the lowest surface energy, by only 1 to 3%, of 8 endings of 5 low-index faces that aren't polar, each in its smallest cell, at chemical potentials midway between those of the film's equilibria with its two neighbouring solids. In rev-vdW-DF2's tests of this slab with Cl, CO and an adatom, a finer k-mesh than the energies' moved an energy of adsorption by up to 0.02 eV (1.3%), a wider cell (where the site was the same) by 0.02 eV (1.4%), and more held layers by 0.09 eV (6.0%), where the percentages are of those energies' mean size. The film is taken to be this form of the crystal, though it may grow in another, or be amorphous. The clean slab has no moment in rev-vdW-DF2, but r²SCAN+rVV10 has a magnetic state that is 5 meV an atom lower, which isn't used.", "method": "Plane-wave PAW DFT in our DFT code. rev-vdW-DF2 made the structures and vibrations, from starts that learned potentials proposed, and r²SCAN+rVV10, optB88-vdW and RPBE are single points on those structures. optB88-vdW is close kin to rev-vdW-DF2, so their agreement shows little, and RPBE has no dispersion, so it binds large fragments too weakly. A star marks what is adsorbed. Each fragment is alone in its cell on a clean face, where a film that grows is crowded and rough. Energies are electronic, with no zero-point energy unless they say so. The slab is Al48Ti36, with its lowest 48 atoms held, in a cell of 1.37 nm² by 25 Å, with a dipole correction. Its k-mesh is 2×2 shifted for structures and 3×3 for energies, which are extrapolated from a Gaussian smearing of 0.2 eV. Each energy had a search for lower electronic states. rev-vdW-DF2's also tested for a magnet, and the other methods have spin only where it found one. Wavenumbers are with the slab held still, so by the reduced mass the stretch of a bond to one of its atoms is too low, by up to about half where that atom is much the lighter. Reactants and products are each at their lowest found, and apart, from runs that aren't among those timed here. Free molecules and solids were relaxed in rev-vdW-DF2 too, in cells and meshes of their own, and each method has one cutoff for them and the slab. Atoms count as bonded within 1.22 times the sum of their covalent radii plus 0.1 Å, and hollows of different stacking aren't told apart.", "search": "The learned potential PET-MAD began 18 scans and 40 guesses with the bonds half made, and refined the lowest, which it also tried at 24 other places. Another learned potential climbed from 32 copies of the lowest tops. DFT tried 3 of the lowest paths, and a lower one may exist. Moves between sites and conformers are taken to be faster than the step. One calculator jumped between all these structures, which is the likely cause of any warning on its trajectory's energy.", "known_errors": ["Against 15 barriers of small molecules on Ru, Rh, Ir and NiAl, derived from measurements (three are those of functionals that match molecular beams, one of them RPBE), the mean absolute error was 0.41 eV (46% of the mean size) in rev-vdW-DF2, 0.50 (55%) in r²SCAN+rVV10, 0.35 (39%) in optB88-vdW and 0.16 (18%) in RPBE. On average rev-vdW-DF2 put the 7 from the gas 0.56 eV (77%) too low, the 5 splittings on the surface 0.29 eV (31%) too low and the 3 recombinations 0.28 eV (22%) too high. In rev-vdW-DF2, 29 differences between them of over 0.2 eV (0.87 on average) were 58% off, and 86% had the right sign. So rev-vdW-DF2 missed our pass mark (0.2 eV and 25%, with differences under 50% off and 85% right in sign). RPBE met it. Trends between faces are barely tested. No measured case had a halogen, a precursor or a large ligand, or was on Mo or a silicide.", "In all 26 whole reactions that were checked against tabulated enthalpies (of metal halides, carbonyls and RuO₄), all four methods put the way from the gaseous precursor to the film too far uphill, by a mean 1.6 to 1.9 eV a molecule (47% to 57% of the mean size). Their spread doesn't show this error, and how it's shared among the steps is unknown.", "A random 162 steps were searched again on PET-MAD alone, about three times as hard and from another seed. In rev-vdW-DF2 its top was over 0.1 eV lower (about 14% of a typical barrier) in 24, and that much higher in 11. Only 10 of the lower ones were converged saddles that lead to the products, and those were at most 0.5 eV lower.", "As a test of the program alone, VASP made r²SCAN+rVV10 single points on the same structures for 1099 steps of smaller fragments without spin. Its barriers differed from our DFT code's by a mean 0.004 eV (0.6% of their mean size), and by at most 0.03."], "outcome": "The top is a saddle that was converged on DFT's forces, with a negative curvature along its mode. DFT relaxations from its two sides gave the structures before and after it. Those could stop at 0.05 eV/Å, so either may be a shelf and no true minimum.", "top_above_the_reactants_eV": {"rev-vdW-DF2": 0.48, "r²SCAN+rVV10": 0.51, "optB88-vdW": 0.49, "RPBE": 0.53, "range": "0.05 eV, 10% of their mean size (0.03 eV without RPBE)"}, "top_above_the_free_molecule_eV": {"rev-vdW-DF2": -1.3, "r²SCAN+rVV10": -1.48, "optB88-vdW": -1.27, "RPBE": -0.66, "range": "0.82 eV, 70% of their mean size (0.21 eV without RPBE)", "signs": "agree"}, "reaction_energy_eV": {"rev-vdW-DF2": 0.41, "r²SCAN+rVV10": 0.45, "optB88-vdW": 0.4, "RPBE": 0.31, "range": "0.14 eV, 36% of their mean size (0.05 eV without RPBE)", "signs": "agree"}, "rates": {"about": "By transition-state theory, at kT/h over the highest in free energy of the top and the two sides, with no tunnelling, diffusion or count of equivalent paths. Where two fragments meet, a constant is per site, and is to be multiplied by both coverages. The adsorbate's atoms vibrate harmonically on a rigid slab, with imaginary modes and those under 50 cm⁻¹ raised to that, which understates the entropy of what is loosely bound.", "°C": [200, 300, 400], "forward": {"rev-vdW-DF2_zero_point_change_to_the_top_eV": -0.03, "rev-vdW-DF2_prefactor_over_the_top_at_300_°C_per_s": "2.7e+12", "log10_rate_constant_per_s": {"rev-vdW-DF2": [7.6, 8.4, 9.1], "r²SCAN+rVV10": [7.2, 8.1, 8.8], "optB88-vdW": [7.4, 8.3, 9.0], "RPBE": [7.0, 8.0, 8.7], "range": [0.6, 0.4, 0.4], "range_without_RPBE": [0.4, 0.3, 0.3]}}, "backward": {"rev-vdW-DF2_zero_point_change_to_the_top_eV": -0.01, "rev-vdW-DF2_prefactor_over_the_top_at_300_°C_per_s": "5.2e+11", "log10_rate_constant_per_s": {"rev-vdW-DF2": [11.0, 11.2, 11.3], "r²SCAN+rVV10": [11.1, 11.3, 11.3], "optB88-vdW": [10.8, 11.0, 11.1], "RPBE": [9.5, 9.9, 10.2], "range": [1.6, 1.4, 1.1], "range_without_RPBE": [0.3, 0.3, 0.2]}}, "from_the_gas": {"about": "Of an ideal gas that is trapped at every collision, and then either leaves or takes this step, on 15 sites a nm².", "collisions_per_site_and_s_at_10_Pa": [9100.0, 8300.0, 7600.0], "log10_chance_per_collision": {"rev-vdW-DF2": [0.0, 0.0, 0.0], "r²SCAN+rVV10": [0.0, 0.0, 0.0], "optB88-vdW": [0.0, 0.0, 0.0], "RPBE": [0.0, -0.2, -0.6], "range": [0.0, 0.2, 0.6], "range_without_RPBE": [0.0, 0.0, 0.0]}}}, "in_rev-vdW-DF2": {"apart": {"AlH(CH3)Cl*": "Al to 4 Al and 1 Ti; Cl to 1 Al; H to 1 Al", "AlHCl*": "Al to 4 Al and 1 Ti; H to 1 Al", "CH3*": "C to 1 Al"}, "along_the_path": {"before": {"eV_against_the_top_on_the_structures_mesh": -0.01, "parting_Al1–C2_Å": 2.27, "bonded": "Al to 4 Al and 1 Ti; C to 1 Al; Cl to 1 Al"}, "top": {"eV_against_the_top_on_the_structures_mesh": 0.0, "parting_Al1–C2_Å": 2.49, "bonded": "Al to 4 Al and 1 Ti; C to 1 Al; Cl to 1 Al"}, "after": {"eV_against_the_top_on_the_structures_mesh": -0.03, "parting_Al1–C2_Å": 3.13, "bonded": "Al to 4 Al and 1 Ti; C to 1 Al; Cl to 1 Al"}}, "at_the_top": {"bonds_to_the_slab_Å": {"Al1–Al(s)": [2.69, 2.88, 2.91, 3.03], "Al1–Ti(s)": [2.72], "C2–Al(s)": [2.08], "Cl6–Al(s)": [2.38]}, "own_bonds_Å": {"Al1–C2": 2.49, "C2–H3": 1.1, "C2–H4": 1.1, "C2–H5": 1.1, "Al1–Cl6": 2.39, "Al1–H7": 1.59}, "bader_charge_e": -1.21, "bader_charges_e": {"Al1": 1.16, "C2": -0.82, "H3": 0.0, "H4": 0.01, "H5": 0.02, "Cl6": -0.88, "H7": -0.7}, "work_function_eV": {"clean": 4.29, "with_it": 4.58}, "d_band_centre_of_the_bonded_atoms_when_clean_eV": 1.13, "largest_move_of_a_slab_atom_Å": 0.3, "wavenumbers_cm-1": "38i 63 89 127 136 156 182 223 292 399 519 547 597 633 1190 1374 1399 1825 2903 2952 3008", "structure_Å": "Al1 0.00 0.00 1.46; C2 -1.90 -1.33 2.36; H3 -1.01 -1.51 2.99; H4 -2.49 -2.26 2.49; H5 -2.48 -0.51 2.82; Cl6 1.74 -1.29 2.48; H7 -0.26 1.04 2.64; Ti(s) 0.10 0.08 -1.25; Al(s) 2.20 -1.33 0.15; Al(s) -2.02 -1.32 0.28; Al(s) 2.17 1.50 -0.03; Al(s) -1.97 1.52 -0.05"}}, "notes": ["No barrier was sought between the gas and its adsorbed state."], "run_times": ["a search for a fragment's poses with the learned potential PET-MAD (91 atoms): 792 s on 16 vCPUs (Intel Xeon).", "a search for a step's saddles with the learned potential PET-MAD (91 atoms): 1,424 s on 16 vCPUs (AMD EPYC).", "rev-vdW-DF2 search for a saddle and its ends in our DFT code, with the learned potential PET-MAD choosing the steps (91 atoms): 622 s on 16 vCPUs (AMD EPYC).", "rev-vdW-DF2 relaxation of a slab in our DFT code (84 atoms): 24 s on 16 vCPUs (AMD EPYC).", "rev-vdW-DF2 single point on a slab in our DFT code, with a search for lower electronic states, 3 runs (84 to 91 atoms): 22 to 260 s each on 16 vCPUs (AMD EPYC).", "r²SCAN+rVV10 single point on a slab in our DFT code, with a search for lower electronic states, 2 runs (84 to 91 atoms): 85 to 126 s each on 16 vCPUs (AMD EPYC).", "optB88-vdW single point on a slab in our DFT code, with a search for lower electronic states, 2 runs (84 to 91 atoms): 35 to 55 s each on 16 vCPUs (AMD EPYC).", "RPBE single point on a slab in our DFT code, with a search for lower electronic states, 2 runs (84 to 91 atoms): 26 to 39 s each on 16 vCPUs (AMD EPYC).", "searches for saddles and their ends with a learned potential, and not DFT (91 atoms): 10 s on one shared H100.", "rev-vdW-DF2 force constants of an adsorbate by finite differences in our DFT code, 2 runs (91 atoms): 220 to 441 s each on 16 vCPUs (AMD EPYC, Intel Xeon)."]}